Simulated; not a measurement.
{"formula": "ZnInAlS4", "space_group": "I-4", "property": "band gap", "method": {"name": "HSE06, without phonons or spin–orbit coupling, but for the values that name the coupling", "program": "dft", "known_error": "In our tests on 150 semiconductors to which it gave 1 to 4 eV, HSE06 missed the measured gap by 0.3 eV on average, and was up to about 1 eV too narrow in ionic ones."}, "structure": {"cell": {"a": 5.526, "c": 10.413}, "sites": [["Zn", "2a", 0, 0, 0], ["In", "2b", 0, 0, 0.5], ["Al", "2c", 0, 0.5, 0.25], ["S", "8g", 0.2345, 0.2444, 0.1354]], "relaxed_in": "r²SCAN", "starting_structure": "a calculated one, made by putting other elements into a structure from the Materials Project or the Crystallography Open Database and relaxing it with the learned potential PET-OMat"}, "values": {"band_gap_eV": 3.29, "gap_type": "direct", "valence_top_at": "Γ", "conduction_bottom_at": "Γ", "least_direct_gap_eV": 3.29, "band_gap_with_spin_orbit_eV": 3.27}, "ground_state": {"method": "r²SCAN", "program": "dft", "energy_above_hull_meV_per_atom": 3, "band_gap_eV": 2.69, "magnetic_order": "none"}, "notes_on_the_results": {"notes": ["The gap with spin–orbit coupling is HSE06's, less the 0.02 eV that the coupling takes from the gap in r²SCAN on this structure."]}, "run_times": {"this_property": ["HSE06 single point with band energies (7 atoms, 4×4×4 k-mesh, bands at 2 k-points): 13 s on 16 vCPUs (AMD EPYC).", "r²SCAN+SOC single point with band energies (7 atoms, 4×4×4 k-mesh, with a search for the band edges over many further k-points): 13 s on 16 vCPUs (AMD EPYC).", "Together these used 6.9 vCPU-minutes.", "Of these, the runs added for a study of the band edges with spin–orbit coupling (methods run: r²SCAN+SOC) used 3.5 vCPU-minutes.", "A calculation may also rest on runs that weren't added for it."]}}